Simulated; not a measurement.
{"formula": "Ba2CaAl2As4", "space_group": "C2/m", "property": "point defect", "of": {"defect": "Ba vacancy"}, "method": {"name": "HSE06 supercell at one k-point, with the atoms held where r²SCAN+rVV10 left them after a search in PBEsol, and corrected for its size", "program": "VASP 6.6.1, with our DFT code for the band gap and the permittivities, and pydefect 0.10.1 for the correction"}, "notes": ["Charges from +2 to −2 were calculated, in a supercell of 54 atoms whose images lie 11.0 Å apart. There, at one mean-value k-point, away from Γ, VASP relaxed 28 defect structures with PBEsol, and then, with r²SCAN+rVV10, the best at each charge that the defect held. A relaxation stops, often at its first step in the second functional, once it is predicted to gain under 4 meV more in the first or 8 meV in the second, and that gain is counted. One that runs out of steps may have up to 50 meV left. The size correction (after Kumagai and Oba) uses a static permittivity of 15.1 to 17.9 by axis.", "At a charge of 0 or above, the vacancy's holes can bond the anions around it in many ways. So further starting structures brought those anions together, or moved one towards the empty site. The most promising new structures, if any, were also relaxed in r²SCAN+rVV10, and count where it finds them clearly lower. A still lower one isn't ruled out.", "A shallow level's depth isn't the hybrid's own, since the model takes its mass and permittivity from the study in r²SCAN."], "caution": "Some of these results are doubtful; see the notes after them.", "values": {"host_band_gap_eV": 0.84, "stable_charges": [0, -1, -2], "transition_levels": [{"charges": "0/-1", "above_valence_band_eV": 0.04, "below_conduction_band_eV": 0.8, "kind": "shallow acceptor"}, {"charges": "-1/-2", "above_valence_band_eV": 0.14, "below_conduction_band_eV": 0.7, "kind": "shallow acceptor"}]}, "structure": {"cell": {"a": 15.914, "b": 4.129, "c": 7.767, "beta": 109.65}, "sites": [["Ba", "4i", 0.1235, 0, 0.5445], ["Ca", "2a", 0, 0, 0], ["Al", "4i", 0.3296, 0, 0.0231], ["As", "4i", 0.2106, 0, 0.181], ["As", "4i", 0.475, 0, 0.2502]], "relaxed_in": "r²SCAN+rVV10", "starting_structure": "a calculated one from the Alexandria database"}, "ground_state": {"method": "r²SCAN+rVV10", "program": "our DFT code", "energy_above_hull_meV_per_atom": 5, "magnetic_order": "none"}, "notes_on_the_results": {"notes": ["VASP then ran HSE06 on three of the defect's structures and on the perfect cell, with the atoms held. Those are the states that were stable in r²SCAN or might become so, and the hybrid hasn't tested any other charge. The valence-band top is the perfect cell's highest level, moved by r²SCAN's step from its k-point to the true top, and the gap of 0.8 eV is HSE06's by our DFT code.", "As the Fermi level rises through the gap, the defect's charge goes from 0 to −1, then −2. (0/−1) is shallow: no deeper state of its hole was found, and a hydrogen-like model with a calculated band mass of 0.73 free-electron masses binds it by roughly 0.035 eV. (−1/−2) is shallow: no deeper state of its hole was found, and a hydrogen-like model with a calculated band mass of 0.73 free-electron masses binds it by roughly 0.14 eV. No positive state was found to be stable in the gap.", "Counting from the valence-band top, the study from r²SCAN+rVV10's energies, in the same gap, has (0/−1) shallow, about 0.035 eV from the valence-band top by a hydrogen-like model; (−1/−2) shallow, about 0.14 eV from the valence-band top by a hydrogen-like model.", "At a charge of −2, its 7 nearest As (at first 3.31 to 3.54 Å away) move about 0.05 Å outwards, its nearest Ba (at first 3.75 Å away) moves about 0.4 Å inwards, its 2 nearest Al (at first 3.80 Å away) move about 0.05 Å inwards, and its nearest Ca (at first 4.02 Å away) moves about 0.1 Å inwards.", "In HSE06 some of the charge is in a band at a charge of −1, so that state is left out.", "These further numbers aren't settled. A state at a charge of −1 isn't counted, since some of the charge is in a band. If it is counted, then by HSE06's own states, at 0, −1 and −2, (−1/−2) lies 0.38 eV above the valence-band top. The energy of so spread a hole depends on the cell. At its one k-point, the perfect crystal's highest filled level lies 0.03 eV below the valence-band top, and the hole gains up to 0.09 eV by exchange with itself.", "The remaining notes are on the crystal's structure and ground state.", "At its size, the gap in r²SCAN+rVV10 is typically 20 to 40% too narrow, by our tests, and can be under half the real one."], "on_the_method": {"known_error": "This sort of defect wasn't checked systematically, but donors' levels deeper than 0.1 eV were 0.3 eV from measured ones on average, and anion vacancies' 0.5 eV."}}, "run_times": {"this_property": ["Our DFT code, r²SCAN single point, 2 runs (9 atoms): 9 s (48 k-points) and 16 s (160 k-points) on 4 vCPUs (AMD EPYC).", "Our DFT code, r²SCAN single point with band energies (9 atoms, 96 k-points, bands at 178 k-points): 15 s on 16 vCPUs (AMD EPYC).", "Our DFT code, r²SCAN single point with band energies, 2 runs (9 atoms, 96 k-points): 19 s (bands at 32 k-points) and 19 s (bands at 26 k-points) on 4 vCPUs (AMD EPYC).", "Our DFT code, HSE06 single point with band energies (9 atoms, 80 k-points, bands at 2 k-points): 2.4 min on 16 vCPUs (AMD EPYC).", "Our DFT code, r²SCAN single point with band energies (9 atoms, 80 k-points, bands at 4 k-points): 10 s on 4 vCPUs (AMD EPYC).", "Our DFT code, r²SCAN DFPT Γ-point phonons, permittivity and Born charges with their ground state (9 atoms, 160 k-points, further k-points of its own for the field's response): 95 s on 16 vCPUs (AMD EPYC).", "pydefect, finite-size charge corrections, 20 runs: 2 to 3 s each on 4 vCPUs (Intel Xeon), summing to 42 s.", "Its runs, timed or not, include those on the perfect crystal, and the semilocal search for the defect's structures."]}}